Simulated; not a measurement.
{"formula": "NbP2O7", "space_group": "Pca2_1", "property": "refractive index and optical absorption", "method": {"name": "r²SCAN by independent particles, moved to HSE06's gap, without excitons, local fields, phonons or spin–orbit coupling", "program": "dft", "known_error": "We have no test on magnets, and in our tests on 54 other crystals with direct gaps over 1.2 eV, it missed the refractive index measured below the gap by 3% on average."}, "notes": ["The onsets share the error of HSE06's gap. In our one test on a magnet of a 4d or 5d metal HSE06's gap was about 2 eV wider than the measured one, and in 44 magnetic insulators of 3d metals it missed by 0.7 eV on average.", "The remaining notes are on the crystal's structure and ground state.", "r²SCAN can choose the wrong magnetic order, or give one to a crystal that really has none."], "caution": "Some of these results are doubtful; see the notes after them.", "structure": {"cell": {"a": 8.377, "b": 8.246, "c": 8.412}, "sites": [["Nb", "4a", 0.0078, 0.2471, 0], ["P", "4a", 0.0993, 0.3609, 0.3898], ["P", "4a", 0.1147, 0.8531, 0.1071], ["O", "4a", 0.0344, 0.7386, 0.9792], ["O", "4a", 0.0419, 0.8242, 0.2675], ["O", "4a", 0.0656, 0.3428, 0.2155], ["O", "4a", 0.0753, 0.5368, 0.4411], ["O", "4a", 0.0801, 0.0265, 0.0518], ["O", "4a", 0.2102, 0.815, 0.5976], ["O", "4a", 0.2392, 0.2988, 0.9359]], "relaxed_in": "r²SCAN", "starting_structure": "a calculated one from the Materials Project"}, "values": {"refractive_index_at_long_wavelengths": 1.81, "electronic_permittivity": 3.27, "refractive_index_at_589_nm": 1.97, "refractive_index_at_589_nm_by_polarisation": {"along a": 2.28, "along b": 1.96, "along c": 1.69}, "birefringence_at_long_wavelengths": 0.058, "birefringence_at_589_nm": 0.593, "abbe_number": null, "onset_of_direct_absorption_at_1_per_μm_eV": 1.87, "onset_above_band_gap_eV": 0.1, "onset_of_direct_absorption_at_10_per_μm_eV": 1.94, "direct_absorption_at_589_nm_per_μm": 21, "efficiency_of_an_ideal_solar_cell_0.5_μm_thick_by_direct_absorption_percent": 18.3}, "ground_state": {"method": "r²SCAN", "program": "dft", "energy_above_hull_meV_per_atom": 31, "magnetic_order": "ferromagnetic", "kind_of_order_is_decided_in_this_method": false}, "notes_on_the_results": {"notes": ["Every transition is moved up by 1.35 eV, which makes the least direct gap 1.82 eV, as in HSE06. The band gap in HSE06 is 1.77 eV, and without phonons nothing is absorbed between the two.", "The transition across r²SCAN's least direct gap, at Γ, is forbidden or nearly so: its Kane energy 2|p|²/m is under 0.01 eV. No transition at that point up to 3.0 eV higher has a mean Kane energy of 1 eV.", "The polarisations' onsets lie close together: their spread, from where one reaches 1 per μm to where all do, is 0.03 eV.", "Up to 9 eV, the mean ε₂, smoothed by 0.1 eV, has peaks of 3.3 at 2.1 eV and 3.1 at 6.5 eV.", "Light of 589 nm lies above the direct gap, so the index there is the real part of a complex one, which we haven't tested and which can change fast with the wavelength. The mean index doesn't rise from 656 nm to 486, where it is 2.48 and 1.10, so it has no Abbe number.", "Sunlight (AM1.5G) offers 20.6 mA/cm² above the band gap of 1.77 eV, of which a film 500 nm thick on a mirror, with no reflection at its front, absorbs 13.6 by direct transitions. With only the radiative loss of a perfect absorber with that gap, a film's efficiency would be 18.3%. That is as uncertain as the absorption near the edge.", "The shift exceeds the gap that it corrects, so the strength of the absorption near the edge is uncertain. Where that absorption is strong, the index is uncertain too, even at long wavelengths. In a magnet one shift for all transitions is crude, and those within an ion's own shell, which colour many such crystals, are missing.", "HSE06 can hold up moments and open a false gap in a compound of a 4d or 5d metal that is really a metal, as many ruthenates and molybdates are.", "The remaining notes are on the crystal's structure and ground state.", "The crystal's relaxation began in space group Pa-3 with 40 atoms in the primitive cell, and didn't keep that symmetry.", "Another structure of this formula, one built by analogy with a form of VP₂O₇, in space group P2_1, lies 15 meV per atom below the crystal.", "The magnetic order is undecided, since an order that lay near or below parallel spins in rougher runs has no final run on this structure.", "Without a U, the gap in r²SCAN of a compound with moments on an open d shell can be several times too narrow."]}, "run_times": {"this_property": ["HSE06 single point with band energies (40 atoms, 3×3×3 k-mesh, bands at 7 k-points, spin-polarised): 1.8 min on 32 vCPUs (AMD EPYC).", "r²SCAN single point with independent-particle optics (40 atoms, 96 k-points, 48-point k-mesh for the optics, 275 bands, k·p interpolation between the k-points, spin-polarised): 2.6 min on 16 vCPUs (AMD EPYC).", "r²SCAN single point with independent-particle optics (40 atoms, 96 k-points, 1 k-point for the optics, 66 empty bands, spin-polarised): 2.5 min on 16 vCPUs (AMD EPYC).", "Together these used 2.4 vCPU-hours."]}}